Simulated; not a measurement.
{"material": "amorphous P₂Zr₂O₉ on GaN", "family": "amorphous insulators on GaN and silicon carbide", "design": {"channel": "GaN", "host": "Zr", "guest": "P", "share": 0.5, "nitrogen": 0}, "what": "one periodic stack of amorphous P₂Zr₂O₉ and GaN(0001), with two interfaces", "formula": "Ga120Zr16H18N120O81P16", "method": "Quenched from the melt with the learned potential PET-MAD, and partly relaxed in r²SCAN with the channel's inner planes held. The barriers use this stack's line-up, HSE06 edges for the channel, and dielectric-dependent PBE0 edges for the vibrating glass. The channel is two mirrored halves, whose backs are capped with hydrogen and face each other across a gap.", "check_against_measurements": {"summary": "Barriers for holes were compared with 18 photoemission values from three groups, mostly of simple oxides on GaN. A change of insulator within one group's values was 0.63 eV off, against 1.03 eV for predicting no change, but among the metal oxides alone it was hardly better than predicting no change. Barriers for electrons failed the same check (1.6 eV off, no better than no change), and oxynitrides, the interface's own dipole and the other properties are unchecked.", "properties": {"barrier for holes": {"bar": "missed, with an error in a change of 0.63 eV, where 0.5 was allowed and predicting no change gives 1.03", "least_change_taken_as_resolved": "0.65 eV"}}, "failed": {"barrier for electrons": "an error in a change of 1.63 eV, against a bar of 0.50 and 1.60 for predicting no change"}}, "known_limit": "Against 12 measured cases on GaN and SiC, ten of this method's conduction edges were within about 0.8 eV, as often high as low. MgO's was about 3 eV too low, and that of an oxide of Al and Ti 1.5 eV too high. So a change in the barrier for electrons between insulators was no better than predicting none.", "caveats": ["By our own rule, a cell is partly crystallised if its cations' strongest Bragg peak is over half a perfect crystal's. Glassy ones have 0.15 to 0.4 of it, and some lie between.", "The hybrid's gaps of these glasses can miss those of real films by about 2 eV either way. Silica's is 9.9 eV against a measured 8.9 (Afanas'ev and Stesmans, 2000), and MgO's barriers on GaN are 2.3 eV for holes and 0.1 for electrons, against a measured 1.2 and 2.8 (Supardan and colleagues, 2019)."], "against_photoemission": "This very pair wasn't compared. In the check's ZrO₂ on GaN, the insulator's conduction edge over the channel's valence edge is 0.32 eV below one group's measured value, and the barrier for holes is 0.75 eV above one group's measured value. This design may miss by another amount.", "quench_ps": 14.1, "partly_crystallised": false, "strongest_bragg_peak_of_the_cations": 0.304, "barriers_ev": {"electrons": 2.739, "holes": 1.72}, "r2scan_gap_at_one_k_point_ev": 2.395, "largest_force_left_ev_angstrom": 0.116, "structure_from_learned_potential": {"lattice_angstrom": [[9.567, 5.524, 0.0], [-9.567, 5.524, 0.0], [0.0, 0.0, 46.246]], "sites_fractional": [["Ga", 0.0002, 0.4978, 0.6045], ["Ga", 0.1747, 0.838, 0.6083], ["Ga", 0.0031, 0.0032, 0.606], ["Ga", 0.1695, 0.3312, 0.6043], ["Ga", 0.33, 0.6625, 0.6074], ["Ga", 0.3382, 0.1678, 0.6069], ["Ga", 0.5027, 0.4988, 0.6071], ["Ga", 0.6694, 0.8323, 0.6079], ["Ga", 0.5038, 0.0052, 0.6076], ["Ga", 0.6693, 0.3324, 0.6035], ["Ga", 0.8372, 0.6631, 0.6091], ["Ga", 0.8349, 0.1641, 0.6028], ["N", 0.1668, 0.6672, 0.593], ["N", 0.3393, 0.0019, 0.5922], ["N", 0.171, 0.1667, 0.592], ["N", 0.337, 0.5012, 0.5925], ["N", 0.4994, 0.8325, 0.5957], ["N", 0.5037, 0.3342, 0.5922], ["N", 0.6722, 0.6672, 0.5941], ["N", 0.833, 0.9955, 0.592], ["N", 0.6672, 0.1647, 0.5907], ["N", 0.8361, 0.5, 0.5918], ["N", 0.0027, 0.8336, 0.5949], ["N", 0.0019, 0.332, 0.5914], ["Ga", 0.1672, 0.6677, 0.5508], ["Ga", 0.3344, 0.0003, 0.5507], ["Ga", 0.1676, 0.1665, 0.5502], ["Ga", 0.3344, 0.5007, 0.5505], ["Ga", 0.4999, 0.8336, 0.5517], ["Ga", 0.4997, 0.3332, 0.5504], ["Ga", 0.6678, 0.6667, 0.5515], ["Ga", 0.833, 0.9985, 0.5501], ["Ga", 0.6657, 0.1658, 0.5495], ["Ga", 0.8338, 0.5006, 0.55], ["Ga", 0.0005, 0.8329, 0.5517], ["Ga", 0.0003, 0.3335, 0.5496], ["N", 0.0, 0.5, 0.5367], ["N", 0.1667, 0.8333, 0.5367], ["N", 0.0, 0.0, 0.5367], ["N", 0.1667, 0.3333, 0.5367], ["N", 0.3333, 0.6667, 0.5367], ["N", 0.3333, 0.1667, 0.5367], ["N", 0.5, 0.5, 0.5367], ["N", 0.6667, 0.8333, 0.5367], ["N", 0.5, 0.0, 0.5367], ["N", 0.6667, 0.3333, 0.5367], ["N", 0.8333, 0.6667, 0.5367], ["N", 0.8333, 0.1667, 0.5367], ["Ga", 0.0, 0.5, 0.4944], ["Ga", 0.1667, 0.8333, 0.4944], ["Ga", 0.0, 0.0, 0.4944], ["Ga", 0.1667, 0.3333, 0.4944], ["Ga", 0.3333, 0.6667, 0.4944], ["Ga", 0.3333, 0.1667, 0.4944], ["Ga", 0.5, 0.5, 0.4944], ["Ga", 0.6667, 0.8333, 0.4944], ["Ga", 0.5, 0.0, 0.4944], ["Ga", 0.6667, 0.3333, 0.4944], ["Ga", 0.8333, 0.6667, 0.4944], ["Ga", 0.8333, 0.1667, 0.4944], ["N", 0.1667, 0.6667, 0.4805], ["N", 0.3333, 1.0, 0.4805], ["N", 0.1667, 0.1667, 0.4805], ["N", 0.3333, 0.5, 0.4805], ["N", 0.5, 0.8333, 0.4805], ["N", 0.5, 0.3333, 0.4805], ["N", 0.6667, 0.6667, 0.4805], ["N", 0.8333, 1.0, 0.4805], ["N", 0.6667, 0.1667, 0.4805], ["N", 0.8333, 0.5, 0.4805], ["N", 0.0, 0.8333, 0.4805], ["N", 1.0, 0.3333, 0.4805], ["Ga", 0.1667, 0.6667, 0.4382], ["Ga", 0.3333, 1.0, 0.4382], ["Ga", 0.1667, 0.1667, 0.4382], ["Ga", 0.3333, 0.5, 0.4382], ["Ga", 0.5, 0.8333, 0.4382], ["Ga", 0.5, 0.3333, 0.4382], ["Ga", 0.6667, 0.6667, 0.4382], ["Ga", 0.8333, 1.0, 0.4382], ["Ga", 0.6667, 0.1667, 0.4382], ["Ga", 0.8333, 0.5, 0.4382], ["Ga", 0.0, 0.8333, 0.4382], ["Ga", 1.0, 0.3333, 0.4382], ["N", 0.0, 0.5, 0.4244], ["N", 0.1667, 0.8333, 0.4244], ["N", 0.0, 0.0, 0.4244], ["N", 0.1667, 0.3333, 0.4244], ["N", 0.3333, 0.6667, 0.4244], ["N", 0.3333, 0.1667, 0.4244], ["N", 0.5, 0.5, 0.4244], ["N", 0.6667, 0.8333, 0.4244], ["N", 0.5, 0.0, 0.4244], ["N", 0.6667, 0.3333, 0.4244], ["N", 0.8333, 0.6667, 0.4244], ["N", 0.8333, 0.1667, 0.4244], ["Ga", 0.0, 0.5, 0.3821], ["Ga", 0.1667, 0.8333, 0.3821], ["Ga", 0.0, 0.0, 0.3821], ["Ga", 0.1667, 0.3333, 0.3821], ["Ga", 0.3333, 0.6667, 0.3821], ["Ga", 0.3333, 0.1667, 0.3821], ["Ga", 0.5, 0.5, 0.3821], ["Ga", 0.6667, 0.8333, 0.3821], ["Ga", 0.5, 0.0, 0.3821], ["Ga", 0.6667, 0.3333, 0.3821], ["Ga", 0.8333, 0.6667, 0.3821], ["Ga", 0.8333, 0.1667, 0.3821], ["N", 0.1667, 0.6667, 0.3682], ["N", 0.3333, 1.0, 0.3682], ["N", 0.1667, 0.1667, 0.3682], ["N", 0.3333, 0.5, 0.3682], ["N", 0.5, 0.8333, 0.3682], ["N", 0.5, 0.3333, 0.3682], ["N", 0.6667, 0.6667, 0.3682], ["N", 0.8333, 1.0, 0.3682], ["N", 0.6667, 0.1667, 0.3682], ["N", 0.8333, 0.5, 0.3682], ["N", 0.0, 0.8333, 0.3682], ["N", 1.0, 0.3333, 0.3682], ["H", 0.3333, 1.0, 0.3462], ["H", 0.1667, 0.1667, 0.3462], ["H", 0.3333, 0.5, 0.3462], ["H", 0.5, 0.8333, 0.3462], ["H", 0.6667, 0.6667, 0.3462], ["H", 0.6667, 0.1667, 0.3462], ["H", 0.8333, 0.5, 0.3462], ["H", 0.0, 0.8333, 0.3462], ["H", 1.0, 0.3333, 0.3462], ["Ga", 0.9954, 0.4941, 0.9979], ["Ga", 0.1674, 0.8296, 0.0021], ["Ga", 0.0066, 0.9975, 0.0045], ["Ga", 0.1638, 0.3297, 0.0013], ["Ga", 0.3344, 0.6591, 0.9984], ["Ga", 0.3357, 0.1644, 0.0026], ["Ga", 0.4991, 0.4949, 0.9994], ["Ga", 0.6645, 0.8269, 0.0003], ["Ga", 0.4964, 0.9913, 0.9983], ["Ga", 0.6666, 0.3308, 0.9995], ["Ga", 0.8336, 0.6619, 0.0009], ["Ga", 0.8311, 0.162, 0.9991], ["N", 0.1661, 0.6609, 0.0122], ["N", 0.3339, 0.9963, 0.0147], ["N", 0.1696, 0.1663, 0.0154], ["N", 0.3326, 0.4958, 0.0143], ["N", 0.4986, 0.8267, 0.0137], ["N", 0.5006, 0.3302, 0.0141], ["N", 0.6646, 0.6606, 0.014], ["N", 0.8359, 0.9975, 0.0132], ["N", 0.6631, 0.1596, 0.0126], ["N", 0.8328, 0.4963, 0.0144], ["N", 0.002, 0.8286, 0.0158], ["N", 0.9954, 0.3285, 0.0135], ["Ga", 0.1666, 0.6649, 0.0554], ["Ga", 0.3341, 0.9995, 0.0565], ["Ga", 0.1677, 0.1677, 0.0572], ["Ga", 0.3339, 0.5002, 0.056], ["Ga", 0.4994, 0.8323, 0.0556], ["Ga", 0.5009, 0.3338, 0.0561], ["Ga", 0.6661, 0.6656, 0.0559], ["Ga", 0.8329, 0.0001, 0.0561], ["Ga", 0.6658, 0.1656, 0.0552], ["Ga", 0.8335, 0.4994, 0.0559], ["Ga", 0.0001, 0.8318, 0.0573], ["Ga", 0.9989, 0.3329, 0.0557], ["N", 0.0, 0.5, 0.07], ["N", 0.1667, 0.8333, 0.07], ["N", 0.0, 0.0, 0.07], ["N", 0.1667, 0.3333, 0.07], ["N", 0.3333, 0.6667, 0.07], ["N", 0.3333, 0.1667, 0.07], ["N", 0.5, 0.5, 0.07], ["N", 0.6667, 0.8333, 0.07], ["N", 0.5, 0.0, 0.07], ["N", 0.6667, 0.3333, 0.07], ["N", 0.8333, 0.6667, 0.07], ["N", 0.8333, 0.1667, 0.07], ["Ga", 0.0, 0.5, 0.1123], ["Ga", 0.1667, 0.8333, 0.1123], ["Ga", 0.0, 0.0, 0.1123], ["Ga", 0.1667, 0.3333, 0.1123], ["Ga", 0.3333, 0.6667, 0.1123], ["Ga", 0.3333, 0.1667, 0.1123], ["Ga", 0.5, 0.5, 0.1123], ["Ga", 0.6667, 0.8333, 0.1123], ["Ga", 0.5, 0.0, 0.1123], ["Ga", 0.6667, 0.3333, 0.1123], ["Ga", 0.8333, 0.6667, 0.1123], ["Ga", 0.8333, 0.1667, 0.1123], ["N", 0.1667, 0.6667, 0.1262], ["N", 0.3333, 1.0, 0.1262], ["N", 0.1667, 0.1667, 0.1262], ["N", 0.3333, 0.5, 0.1262], ["N", 0.5, 0.8333, 0.1262], ["N", 0.5, 0.3333, 0.1262], ["N", 0.6667, 0.6667, 0.1262], ["N", 0.8333, 1.0, 0.1262], ["N", 0.6667, 0.1667, 0.1262], ["N", 0.8333, 0.5, 0.1262], ["N", 0.0, 0.8333, 0.1262], ["N", 1.0, 0.3333, 0.1262], ["Ga", 0.1667, 0.6667, 0.1685], ["Ga", 0.3333, 1.0, 0.1685], ["Ga", 0.1667, 0.1667, 0.1685], ["Ga", 0.3333, 0.5, 0.1685], ["Ga", 0.5, 0.8333, 0.1685], ["Ga", 0.5, 0.3333, 0.1685], ["Ga", 0.6667, 0.6667, 0.1685], ["Ga", 0.8333, 1.0, 0.1685], ["Ga", 0.6667, 0.1667, 0.1685], ["Ga", 0.8333, 0.5, 0.1685], ["Ga", 0.0, 0.8333, 0.1685], ["Ga", 1.0, 0.3333, 0.1685], ["N", 0.0, 0.5, 0.1823], ["N", 0.1667, 0.8333, 0.1823], ["N", 0.0, 0.0, 0.1823], ["N", 0.1667, 0.3333, 0.1823], ["N", 0.3333, 0.6667, 0.1823], ["N", 0.3333, 0.1667, 0.1823], ["N", 0.5, 0.5, 0.1823], ["N", 0.6667, 0.8333, 0.1823], ["N", 0.5, 0.0, 0.1823], ["N", 0.6667, 0.3333, 0.1823], ["N", 0.8333, 0.6667, 0.1823], ["N", 0.8333, 0.1667, 0.1823], ["Ga", 0.0, 0.5, 0.2246], ["Ga", 0.1667, 0.8333, 0.2246], ["Ga", 0.0, 0.0, 0.2246], ["Ga", 0.1667, 0.3333, 0.2246], ["Ga", 0.3333, 0.6667, 0.2246], ["Ga", 0.3333, 0.1667, 0.2246], ["Ga", 0.5, 0.5, 0.2246], ["Ga", 0.6667, 0.8333, 0.2246], ["Ga", 0.5, 0.0, 0.2246], ["Ga", 0.6667, 0.3333, 0.2246], ["Ga", 0.8333, 0.6667, 0.2246], ["Ga", 0.8333, 0.1667, 0.2246], ["N", 0.1667, 0.6667, 0.2385], ["N", 0.3333, 1.0, 0.2385], ["N", 0.1667, 0.1667, 0.2385], ["N", 0.3333, 0.5, 0.2385], ["N", 0.5, 0.8333, 0.2385], ["N", 0.5, 0.3333, 0.2385], ["N", 0.6667, 0.6667, 0.2385], ["N", 0.8333, 1.0, 0.2385], ["N", 0.6667, 0.1667, 0.2385], ["N", 0.8333, 0.5, 0.2385], ["N", 0.0, 0.8333, 0.2385], ["N", 1.0, 0.3333, 0.2385], ["H", 0.3333, 1.0, 0.2605], ["H", 0.1667, 0.1667, 0.2605], ["H", 0.3333, 0.5, 0.2605], ["H", 0.5, 0.8333, 0.2605], ["H", 0.6667, 0.6667, 0.2605], ["H", 0.6667, 0.1667, 0.2605], ["H", 0.8333, 0.5, 0.2605], ["H", 0.0, 0.8333, 0.2605], ["H", 1.0, 0.3333, 0.2605], ["O", 0.8543, 0.5392, 0.9005], ["O", 0.6842, 0.8345, 0.9611], ["Zr", 0.3279, 0.7899, 0.9343], ["P", 0.1502, 0.4772, 0.6558], ["O", 0.3708, 0.1269, 0.8807], ["O", 0.2684, 0.2598, 0.7905], ["Zr", 0.8132, 0.1341, 0.7226], ["O", 0.4936, 0.5671, 0.7972], ["Zr", 0.4637, 0.8596, 0.8458], ["P", 0.9967, 0.0465, 0.6759], ["P", 0.8464, 0.1313, 0.9279], ["O", 0.6328, 0.1098, 0.7402], ["Zr", 0.3438, 0.2843, 0.7441], ["O", 0.2778, 0.6146, 0.647], ["O", 0.3545, 0.4714, 0.8542], ["O", 0.9441, 0.7374, 0.8676], ["O", 0.6695, 0.3428, 0.9605], ["O", 0.6271, 0.1932, 0.9082], ["O", 0.1829, 0.8621, 0.9593], ["O", 0.5779, 0.7641, 0.8456], ["O", 0.4757, 0.7023, 0.7568], ["Zr", 0.8398, 0.8428, 0.9419], ["O", 0.6455, 0.6991, 0.6939], ["O", 0.9542, 0.762, 0.8063], ["P", 0.4809, 0.0722, 0.7356], ["P", 0.5983, 0.058, 0.8952], ["P", 0.2374, 0.4887, 0.7148], ["O", 0.3092, 0.1316, 0.9619], ["O", 0.8657, 0.5259, 0.7818], ["O", 0.9288, 0.0572, 0.9275], ["O", 0.1227, 0.4511, 0.689], ["O", 0.6776, 0.4574, 0.6955], ["O", 0.4694, 0.4717, 0.9603], ["Zr", 0.5589, 0.583, 0.8381], ["Zr", 0.309, 0.4195, 0.9369], ["P", 0.7068, 0.8399, 0.6798], ["O", 0.5014, 0.4866, 0.6456], ["O", 0.222, 0.8673, 0.6459], ["O", 0.3359, 0.5577, 0.903], ["Zr", 0.3228, 0.7452, 0.7697], ["O", 0.6852, 0.9464, 0.6958], ["P", 0.1796, 0.1027, 0.7908], ["O", 0.2458, 0.0323, 0.8088], ["O", 0.3204, 0.6341, 0.958], ["O", 0.5515, 0.0627, 0.6481], ["O", 0.7086, 0.0222, 0.9102], ["O", 0.6648, 0.8289, 0.6478], ["O", 0.9244, 0.3226, 0.7402], ["O", 0.9538, 0.8038, 0.7323], ["O", 0.4518, 0.1801, 0.7506], ["O", 0.9067, 0.272, 0.9132], ["O", 0.1238, 0.0471, 0.6877], ["Zr", 0.8403, 0.4937, 0.6764], ["O", 0.8568, 0.7009, 0.9628], ["O", 0.448, 0.0676, 0.7034], ["O", 0.6729, 0.5547, 0.8705], ["O", 0.8708, 0.8916, 0.6805], ["O", 0.9683, 0.5964, 0.7143], ["O", 0.8535, 0.6237, 0.6471], ["O", 0.1628, 0.5712, 0.7866], ["P", 0.8673, 0.5968, 0.8105], ["O", 0.2039, 0.8249, 0.8486], ["O", 0.1219, 0.0576, 0.8696], ["O", 0.801, 0.153, 0.9584], ["O", 0.3871, 0.9277, 0.7487], ["Zr", 0.012, 0.5074, 0.7584], ["P", 0.6988, 0.1832, 0.656], ["O", 0.0472, 0.9842, 0.9638], ["O", 0.3036, 0.6701, 0.8596], ["O", 0.2044, 0.3616, 0.7328], ["Zr", 0.2871, 0.0181, 0.6746], ["O", 0.9636, 0.1455, 0.692], ["O", 0.3781, 0.2932, 0.7035], ["O", 0.7119, 0.3232, 0.6431], ["O", 0.2616, 0.2565, 0.9065], ["O", 0.8568, 0.0158, 0.7496], ["P", 0.1837, 0.9991, 0.9509], ["O", 0.7889, 0.7366, 0.9053], ["O", 0.0266, 0.0263, 0.8039], ["O", 0.3465, 0.1641, 0.6454], ["O", 0.9374, 0.5524, 0.8334], ["O", 0.4496, 0.9369, 0.9609], ["O", 0.3733, 0.5516, 0.699], ["O", 0.1599, 0.7063, 0.9071], ["O", 0.508, 0.4939, 0.7474], ["P", 0.812, 0.6387, 0.8858], ["O", 0.0148, 0.4785, 0.6461], ["O", 0.0059, 0.0654, 0.6431], ["O", 0.1567, 0.3526, 0.6439], ["O", 0.9649, 0.4764, 0.9592], ["O", 0.117, 0.7366, 0.7542], ["P", 0.2752, 0.5257, 0.8721], ["O", 0.173, 0.9995, 0.9177], ["Zr", 0.0885, 0.6368, 0.8689], ["Zr", 0.094, 0.9111, 0.8385], ["P", 0.5494, 0.6234, 0.7667], ["O", 0.7081, 0.7237, 0.7678], ["O", 0.214, 0.5929, 0.7319], ["P", 0.2453, 0.1253, 0.8915], ["O", 0.7189, 0.5632, 0.8171], ["O", 0.4582, 0.9156, 0.8997], ["O", 0.7476, 0.2334, 0.6868], ["O", 0.1511, 0.0577, 0.7585], ["O", 0.1544, 0.3203, 0.9621], ["O", 0.8081, 0.1554, 0.6422], ["O", 0.4216, 0.8479, 0.8059], ["P", 0.0576, 0.7536, 0.725], ["Zr", 0.9105, 0.8932, 0.7653], ["O", 0.6129, 0.054, 0.8621], ["Zr", 0.5146, 0.4838, 0.6866], ["Zr", 0.811, 0.3814, 0.9326], ["O", 0.1162, 0.4511, 0.8715], ["O", 0.1663, 0.8405, 0.7035]]}, "structure_after_r2scan": {"lattice_angstrom": [[9.567, 5.524, 0.0], [-9.567, 5.524, 0.0], [0.0, 0.0, 46.246]], "sites_fractional": [["Ga", 0.0002, 0.5012, 0.6043], ["Ga", 0.1743, 0.841, 0.6084], ["Ga", 0.0032, 0.007, 0.6062], ["Ga", 0.1692, 0.3344, 0.605], ["Ga", 0.3301, 0.6655, 0.6074], ["Ga", 0.3379, 0.1705, 0.6071], ["Ga", 0.5026, 0.5019, 0.6074], ["Ga", 0.6689, 0.8347, 0.6078], ["Ga", 0.5046, 0.0085, 0.6076], ["Ga", 0.6696, 0.3363, 0.6033], ["Ga", 0.8377, 0.6667, 0.6092], ["Ga", 0.8351, 0.1673, 0.6034], ["N", 0.1671, 0.6704, 0.593], ["N", 0.3398, 0.0048, 0.5925], ["N", 0.1709, 0.1704, 0.5923], ["N", 0.3367, 0.5037, 0.5927], ["N", 0.4994, 0.8353, 0.5955], ["N", 0.5036, 0.3373, 0.5924], ["N", 0.6721, 0.67, 0.5942], ["N", 0.8328, 0.9988, 0.5923], ["N", 0.6679, 0.1682, 0.5908], ["N", 0.8367, 0.5035, 0.5918], ["N", 0.0029, 0.8375, 0.5949], ["N", 0.002, 0.3348, 0.5916], ["Ga", 0.1673, 0.6682, 0.5508], ["Ga", 0.3344, 0.0007, 0.5509], ["Ga", 0.1677, 0.1672, 0.5504], ["Ga", 0.3343, 0.5009, 0.5507], ["Ga", 0.4998, 0.8339, 0.5516], ["Ga", 0.4996, 0.3336, 0.5505], ["Ga", 0.6679, 0.667, 0.5516], ["Ga", 0.833, 0.999, 0.5503], ["Ga", 0.6658, 0.1662, 0.5496], ["Ga", 0.8339, 0.5012, 0.55], ["Ga", 0.0004, 0.8335, 0.5517], ["Ga", 0.0005, 0.3337, 0.5498], ["N", 0.0, 0.5, 0.5367], ["N", 0.1667, 0.8333, 0.5367], ["N", 0.0, 0.0, 0.5367], ["N", 0.1667, 0.3333, 0.5367], ["N", 0.3333, 0.6667, 0.5367], ["N", 0.3333, 0.1667, 0.5367], ["N", 0.5, 0.5, 0.5367], ["N", 0.6667, 0.8333, 0.5367], ["N", 0.5, 0.0, 0.5367], ["N", 0.6667, 0.3333, 0.5367], ["N", 0.8333, 0.6667, 0.5367], ["N", 0.8333, 0.1667, 0.5367], ["Ga", 0.0, 0.5, 0.4944], ["Ga", 0.1667, 0.8333, 0.4944], ["Ga", 0.0, 0.0, 0.4944], ["Ga", 0.1667, 0.3333, 0.4944], ["Ga", 0.3333, 0.6667, 0.4944], ["Ga", 0.3333, 0.1667, 0.4944], ["Ga", 0.5, 0.5, 0.4944], ["Ga", 0.6667, 0.8333, 0.4944], ["Ga", 0.5, 0.0, 0.4944], ["Ga", 0.6667, 0.3333, 0.4944], ["Ga", 0.8333, 0.6667, 0.4944], ["Ga", 0.8333, 0.1667, 0.4944], ["N", 0.1667, 0.6667, 0.4805], ["N", 0.3333, 1.0, 0.4805], ["N", 0.1667, 0.1667, 0.4805], ["N", 0.3333, 0.5, 0.4805], ["N", 0.5, 0.8333, 0.4805], ["N", 0.5, 0.3333, 0.4805], ["N", 0.6667, 0.6667, 0.4805], ["N", 0.8333, 1.0, 0.4805], ["N", 0.6667, 0.1667, 0.4805], ["N", 0.8333, 0.5, 0.4805], ["N", 0.0, 0.8333, 0.4805], ["N", 1.0, 0.3333, 0.4805], ["Ga", 0.1667, 0.6667, 0.4382], ["Ga", 0.3333, 1.0, 0.4382], ["Ga", 0.1667, 0.1667, 0.4382], ["Ga", 0.3333, 0.5, 0.4382], ["Ga", 0.5, 0.8333, 0.4382], ["Ga", 0.5, 0.3333, 0.4382], ["Ga", 0.6667, 0.6667, 0.4382], ["Ga", 0.8333, 1.0, 0.4382], ["Ga", 0.6667, 0.1667, 0.4382], ["Ga", 0.8333, 0.5, 0.4382], ["Ga", 0.0, 0.8333, 0.4382], ["Ga", 1.0, 0.3333, 0.4382], ["N", 0.0, 0.5, 0.4244], ["N", 0.1667, 0.8333, 0.4244], ["N", 0.0, 0.0, 0.4244], ["N", 0.1667, 0.3333, 0.4244], ["N", 0.3333, 0.6667, 0.4244], ["N", 0.3333, 0.1667, 0.4244], ["N", 0.5, 0.5, 0.4244], ["N", 0.6667, 0.8333, 0.4244], ["N", 0.5, 0.0, 0.4244], ["N", 0.6667, 0.3333, 0.4244], ["N", 0.8333, 0.6667, 0.4244], ["N", 0.8333, 0.1667, 0.4244], ["Ga", 0.0, 0.5, 0.3821], ["Ga", 0.1667, 0.8333, 0.3821], ["Ga", 0.0, 0.0, 0.3821], ["Ga", 0.1667, 0.3333, 0.3821], ["Ga", 0.3333, 0.6667, 0.3821], ["Ga", 0.3333, 0.1667, 0.3821], ["Ga", 0.5, 0.5, 0.3821], ["Ga", 0.6667, 0.8333, 0.3821], ["Ga", 0.5, 0.0, 0.3821], ["Ga", 0.6667, 0.3333, 0.3821], ["Ga", 0.8333, 0.6667, 0.3821], ["Ga", 0.8333, 0.1667, 0.3821], ["N", 0.1667, 0.6667, 0.3682], ["N", 0.3333, 1.0, 0.3682], ["N", 0.1667, 0.1667, 0.3682], ["N", 0.3333, 0.5, 0.3682], ["N", 0.5, 0.8333, 0.3682], ["N", 0.5, 0.3333, 0.3682], ["N", 0.6667, 0.6667, 0.3682], ["N", 0.8333, 1.0, 0.3682], ["N", 0.6667, 0.1667, 0.3682], ["N", 0.8333, 0.5, 0.3682], ["N", 0.0, 0.8333, 0.3682], ["N", 1.0, 0.3333, 0.3682], ["H", 0.3333, 1.0, 0.3462], ["H", 0.1667, 0.1667, 0.3462], ["H", 0.3333, 0.5, 0.3462], ["H", 0.5, 0.8333, 0.3462], ["H", 0.6667, 0.6667, 0.3462], ["H", 0.6667, 0.1667, 0.3462], ["H", 0.8333, 0.5, 0.3462], ["H", 0.0, 0.8333, 0.3462], ["H", 1.0, 0.3333, 0.3462], ["Ga", 0.9929, 0.4953, 0.9977], ["Ga", 0.1656, 0.832, 0.0017], ["Ga", 0.0045, 0.9991, 0.0044], ["Ga", 0.1613, 0.3311, 0.0014], ["Ga", 0.3314, 0.6607, 0.9984], ["Ga", 0.3339, 0.166, 0.0025], ["Ga", 0.4959, 0.4962, 0.9991], ["Ga", 0.663, 0.8281, 0.0007], ["Ga", 0.4939, 0.9917, 0.9977], ["Ga", 0.6646, 0.3321, 0.9994], ["Ga", 0.8318, 0.6635, 0.0007], ["Ga", 0.8288, 0.1629, 0.9994], ["N", 0.1636, 0.663, 0.012], ["N", 0.3326, 0.9978, 0.0145], ["N", 0.1678, 0.1677, 0.0153], ["N", 0.3302, 0.4976, 0.0143], ["N", 0.4966, 0.828, 0.0135], ["N", 0.4988, 0.332, 0.0138], ["N", 0.6627, 0.6613, 0.0139], ["N", 0.8345, 0.9989, 0.0134], ["N", 0.6606, 0.1603, 0.0125], ["N", 0.8309, 0.4977, 0.0142], ["N", 0.0005, 0.8304, 0.0156], ["N", 0.9928, 0.33, 0.0136], ["Ga", 0.1662, 0.6653, 0.0553], ["Ga", 0.334, 0.9996, 0.0564], ["Ga", 0.1675, 0.1679, 0.0571], ["Ga", 0.3337, 0.5005, 0.056], ["Ga", 0.499, 0.8325, 0.0556], ["Ga", 0.5007, 0.3342, 0.056], ["Ga", 0.6658, 0.6655, 0.0559], ["Ga", 0.8329, 0.0003, 0.0562], ["Ga", 0.6652, 0.1656, 0.0552], ["Ga", 0.8334, 0.4997, 0.0558], ["Ga", 0.9999, 0.8319, 0.0571], ["Ga", 0.9986, 0.3333, 0.0557], ["N", 0.0, 0.5, 0.07], ["N", 0.1667, 0.8333, 0.07], ["N", 0.0, 0.0, 0.07], ["N", 0.1667, 0.3333, 0.07], ["N", 0.3333, 0.6667, 0.07], ["N", 0.3333, 0.1667, 0.07], ["N", 0.5, 0.5, 0.07], ["N", 0.6667, 0.8333, 0.07], ["N", 0.5, 0.0, 0.07], ["N", 0.6667, 0.3333, 0.07], ["N", 0.8333, 0.6667, 0.07], ["N", 0.8333, 0.1667, 0.07], ["Ga", 0.0, 0.5, 0.1123], ["Ga", 0.1667, 0.8333, 0.1123], ["Ga", 0.0, 0.0, 0.1123], ["Ga", 0.1667, 0.3333, 0.1123], ["Ga", 0.3333, 0.6667, 0.1123], ["Ga", 0.3333, 0.1667, 0.1123], ["Ga", 0.5, 0.5, 0.1123], ["Ga", 0.6667, 0.8333, 0.1123], ["Ga", 0.5, 0.0, 0.1123], ["Ga", 0.6667, 0.3333, 0.1123], ["Ga", 0.8333, 0.6667, 0.1123], ["Ga", 0.8333, 0.1667, 0.1123], ["N", 0.1667, 0.6667, 0.1262], ["N", 0.3333, 1.0, 0.1262], ["N", 0.1667, 0.1667, 0.1262], ["N", 0.3333, 0.5, 0.1262], ["N", 0.5, 0.8333, 0.1262], ["N", 0.5, 0.3333, 0.1262], ["N", 0.6667, 0.6667, 0.1262], ["N", 0.8333, 1.0, 0.1262], ["N", 0.6667, 0.1667, 0.1262], ["N", 0.8333, 0.5, 0.1262], ["N", 0.0, 0.8333, 0.1262], ["N", 1.0, 0.3333, 0.1262], ["Ga", 0.1667, 0.6667, 0.1685], ["Ga", 0.3333, 1.0, 0.1685], ["Ga", 0.1667, 0.1667, 0.1685], ["Ga", 0.3333, 0.5, 0.1685], ["Ga", 0.5, 0.8333, 0.1685], ["Ga", 0.5, 0.3333, 0.1685], ["Ga", 0.6667, 0.6667, 0.1685], ["Ga", 0.8333, 1.0, 0.1685], ["Ga", 0.6667, 0.1667, 0.1685], ["Ga", 0.8333, 0.5, 0.1685], ["Ga", 0.0, 0.8333, 0.1685], ["Ga", 1.0, 0.3333, 0.1685], ["N", 0.0, 0.5, 0.1823], ["N", 0.1667, 0.8333, 0.1823], ["N", 0.0, 0.0, 0.1823], ["N", 0.1667, 0.3333, 0.1823], ["N", 0.3333, 0.6667, 0.1823], ["N", 0.3333, 0.1667, 0.1823], ["N", 0.5, 0.5, 0.1823], ["N", 0.6667, 0.8333, 0.1823], ["N", 0.5, 0.0, 0.1823], ["N", 0.6667, 0.3333, 0.1823], ["N", 0.8333, 0.6667, 0.1823], ["N", 0.8333, 0.1667, 0.1823], ["Ga", 0.0, 0.5, 0.2246], ["Ga", 0.1667, 0.8333, 0.2246], ["Ga", 0.0, 0.0, 0.2246], ["Ga", 0.1667, 0.3333, 0.2246], ["Ga", 0.3333, 0.6667, 0.2246], ["Ga", 0.3333, 0.1667, 0.2246], ["Ga", 0.5, 0.5, 0.2246], ["Ga", 0.6667, 0.8333, 0.2246], ["Ga", 0.5, 0.0, 0.2246], ["Ga", 0.6667, 0.3333, 0.2246], ["Ga", 0.8333, 0.6667, 0.2246], ["Ga", 0.8333, 0.1667, 0.2246], ["N", 0.1667, 0.6667, 0.2385], ["N", 0.3333, 1.0, 0.2385], ["N", 0.1667, 0.1667, 0.2385], ["N", 0.3333, 0.5, 0.2385], ["N", 0.5, 0.8333, 0.2385], ["N", 0.5, 0.3333, 0.2385], ["N", 0.6667, 0.6667, 0.2385], ["N", 0.8333, 1.0, 0.2385], ["N", 0.6667, 0.1667, 0.2385], ["N", 0.8333, 0.5, 0.2385], ["N", 0.0, 0.8333, 0.2385], ["N", 1.0, 0.3333, 0.2385], ["H", 0.3333, 1.0, 0.2605], ["H", 0.1667, 0.1667, 0.2605], ["H", 0.3333, 0.5, 0.2605], ["H", 0.5, 0.8333, 0.2605], ["H", 0.6667, 0.6667, 0.2605], ["H", 0.6667, 0.1667, 0.2605], ["H", 0.8333, 0.5, 0.2605], ["H", 0.0, 0.8333, 0.2605], ["H", 1.0, 0.3333, 0.2605], ["O", 0.8466, 0.5451, 0.8991], ["O", 0.6832, 0.8379, 0.9615], ["Zr", 0.3219, 0.7916, 0.9333], ["P", 0.1476, 0.4858, 0.6559], ["O", 0.3643, 0.151, 0.8805], ["O", 0.2584, 0.27, 0.7904], ["Zr", 0.8078, 0.1432, 0.7226], ["O", 0.4797, 0.5785, 0.797], ["Zr", 0.4731, 0.8649, 0.8461], ["P", 0.9933, 0.0562, 0.6759], ["P", 0.8418, 0.1328, 0.9282], ["O", 0.6278, 0.1202, 0.7405], ["Zr", 0.3358, 0.2905, 0.744], ["O", 0.2758, 0.6229, 0.6471], ["O", 0.3356, 0.4807, 0.8551], ["O", 0.9175, 0.7484, 0.8684], ["O", 0.6672, 0.3452, 0.9604], ["O", 0.6226, 0.1975, 0.908], ["O", 0.1802, 0.8674, 0.959], ["O", 0.5758, 0.7604, 0.8466], ["O", 0.4682, 0.7131, 0.756], ["Zr", 0.8344, 0.8426, 0.9416], ["O", 0.6393, 0.7118, 0.6942], ["O", 0.9322, 0.7704, 0.8058], ["P", 0.4751, 0.0809, 0.7362], ["P", 0.5965, 0.063, 0.8952], ["P", 0.2306, 0.4963, 0.7151], ["O", 0.3044, 0.1356, 0.9622], ["O", 0.8568, 0.5361, 0.7813], ["O", 0.9231, 0.0577, 0.9268], ["O", 0.1181, 0.4627, 0.6892], ["O", 0.6761, 0.4708, 0.6958], ["O", 0.4618, 0.4778, 0.9601], ["Zr", 0.5385, 0.573, 0.8377], ["Zr", 0.3011, 0.4342, 0.9374], ["P", 0.702, 0.8516, 0.6796], ["O", 0.5009, 0.4963, 0.6461], ["O", 0.2131, 0.8716, 0.6464], ["O", 0.3206, 0.5756, 0.9033], ["Zr", 0.3156, 0.7533, 0.7705], ["O", 0.6801, 0.9591, 0.6952], ["P", 0.1677, 0.113, 0.7912], ["O", 0.2287, 0.0424, 0.8104], ["O", 0.3124, 0.636, 0.958], ["O", 0.5504, 0.0695, 0.6481], ["O", 0.7018, 0.0242, 0.911], ["O", 0.6605, 0.8394, 0.6476], ["O", 0.9201, 0.3305, 0.7404], ["O", 0.9474, 0.8111, 0.7327], ["O", 0.4456, 0.1889, 0.7511], ["O", 0.901, 0.2736, 0.9136], ["O", 0.1196, 0.0559, 0.6881], ["Zr", 0.8365, 0.4997, 0.6768], ["O", 0.8531, 0.7018, 0.9625], ["O", 0.441, 0.074, 0.704], ["O", 0.6545, 0.5469, 0.8699], ["O", 0.8657, 0.9019, 0.6805], ["O", 0.964, 0.6046, 0.715], ["O", 0.8524, 0.6299, 0.6475], ["O", 0.1537, 0.5812, 0.7877], ["P", 0.8513, 0.6049, 0.8098], ["O", 0.173, 0.8322, 0.8486], ["O", 0.1091, 0.0683, 0.8709], ["O", 0.7986, 0.153, 0.9589], ["O", 0.3827, 0.9381, 0.7501], ["Zr", 0.0046, 0.5154, 0.7589], ["P", 0.6965, 0.1918, 0.6561], ["O", 0.0418, 0.9862, 0.9636], ["O", 0.2944, 0.687, 0.859], ["O", 0.1962, 0.3671, 0.7325], ["Zr", 0.2807, 0.0228, 0.6747], ["O", 0.9605, 0.1559, 0.6918], ["O", 0.3759, 0.3047, 0.7038], ["O", 0.7073, 0.3307, 0.6432], ["O", 0.2456, 0.2663, 0.9076], ["O", 0.8487, 0.0224, 0.749], ["P", 0.1798, 0.0039, 0.9508], ["O", 0.7538, 0.7185, 0.9074], ["O", 0.0125, 0.0395, 0.8033], ["O", 0.3418, 0.1686, 0.6456], ["O", 0.9215, 0.5656, 0.8335], ["O", 0.4455, 0.9363, 0.9602], ["O", 0.3669, 0.5596, 0.6994], ["O", 0.1518, 0.7203, 0.9072], ["O", 0.499, 0.5025, 0.7477], ["P", 0.7903, 0.6374, 0.8859], ["O", 0.0124, 0.486, 0.6459], ["O", 0.0046, 0.0736, 0.643], ["O", 0.1557, 0.3612, 0.6446], ["O", 0.9617, 0.4804, 0.9588], ["O", 0.1108, 0.7454, 0.755], ["P", 0.2609, 0.5426, 0.8722], ["O", 0.1706, 0.0089, 0.9176], ["Zr", 0.0699, 0.6496, 0.8694], ["Zr", 0.0686, 0.9215, 0.8391], ["P", 0.5395, 0.633, 0.7666], ["O", 0.6979, 0.7316, 0.7679], ["O", 0.2065, 0.5984, 0.7328], ["P", 0.2354, 0.1392, 0.892], ["O", 0.6998, 0.5632, 0.8157], ["O", 0.4541, 0.9221, 0.8985], ["O", 0.743, 0.2429, 0.687], ["O", 0.143, 0.0653, 0.759], ["O", 0.1487, 0.3249, 0.9624], ["O", 0.8086, 0.1672, 0.6427], ["O", 0.4193, 0.8509, 0.8068], ["P", 0.0519, 0.7616, 0.7257], ["Zr", 0.901, 0.8994, 0.7656], ["O", 0.6182, 0.0609, 0.8622], ["Zr", 0.5121, 0.4961, 0.6871], ["Zr", 0.8074, 0.3869, 0.9322], ["O", 0.1021, 0.4695, 0.8715], ["O", 0.162, 0.8491, 0.7045]]}, "definitions": "The barrier for holes is the channel's valence edge less the insulator's, and that for electrons is the insulator's conduction edge less the channel's. By our own rule, the glass's valence edge passes over one filled level for every 20 anions, which in oxides usually puts it 0.2 to 0.7 eV under the highest, and with nitrogen can put it further. Its conduction edge passes over up to as many empty levels that are spread over fewer than ten atoms.", "run_times": ["r²SCAN and HSE06 on the channel's crystal (4 atoms): 11 s on 16 vCPUs (Intel Xeon).", "melt, quench and vibrations of the glass with PET-MAD, 6 runs (104 atoms): 822 to 900 s each on 4 vCPUs (Intel Xeon).", "r²SCAN relaxation of the glass in the DFT code, 6 runs (104 atoms): 122 to 902 s each on 16 vCPUs (AMD EPYC, Intel Xeon).", "levels of the glass in the DFT code, once with HSE06 and twice with dielectric-dependent PBE0, 6 runs (104 atoms): 188 to 591 s each on 16 vCPUs (AMD EPYC, Intel Xeon).", "melt and quench of the insulator on the channel with PET-MAD, 10 runs (281 atoms): 663 to 1,721 s each on 16 vCPUs (AMD EPYC, Intel Xeon).", "r²SCAN relaxation of the stack in the DFT code, 10 runs (371 atoms): 342 to 824 s each on 16 vCPUs (AMD EPYC, Intel Xeon)."]}